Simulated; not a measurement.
{"formula": "Al2CS", "space_group": "I-42d", "property": "point defect", "of": {"defect": "S on C's site"}, "method": {"name": "HSE06 supercell at one k-point, with the atoms held where r²SCAN left them after a search in PBEsol, and corrected for its size", "program": "VASP 6.6.1, with our DFT code for the band gap and the permittivities, and pydefect 0.10.1 for the correction", "known_error": "This sort of defect wasn't checked systematically, but donors' levels deeper than 0.1 eV were 0.3 eV from measured ones on average, and anion vacancies' 0.5 eV."}, "notes": ["Charges from +2 to 0 were calculated, in a supercell of 64 atoms whose images lie 10.0 Å apart. There, at one mean-value k-point, away from Γ, VASP relaxed ten defect structures with PBEsol, and then, with r²SCAN, the best at each charge that the defect held. A relaxation stops, often at its first step in the second functional, once it is predicted to gain under 4 meV more in the first or 8 meV in the second, and that gain is counted. One that runs out of steps may have up to 50 meV left. The size correction (after Kumagai and Oba) uses a static permittivity of 8.9 to 10.4 by axis.", "Only the nearest neighbours are listed, so longer bonds may be left out.", "The remaining notes are on the crystal's structure and ground state.", "The gap in r²SCAN is typically 20 to 30% too narrow, by our tests."], "caution": "Some of these results are doubtful; see the notes after them.", "structure": {"cell": {"a": 5.015, "c": 9.68}, "sites": [["Al", "8d", 0.1762, 0.25, 0.125], ["C", "4a", 0, 0, 0], ["S", "4b", 0, 0, 0.5]], "relaxed_in": "r²SCAN", "starting_structure": "a calculated one from the Open Quantum Materials Database"}, "values": {"host_band_gap_eV": 2.52, "stable_charges": [2, 1, 0], "further_charges_may_be_stable": true, "transition_levels": [{"charges": "+2/+1", "above_valence_band_eV": 2.34, "below_conduction_band_eV": 0.18, "kind": "shallow donor"}, {"charges": "+1/0", "above_valence_band_eV": 2.48, "below_conduction_band_eV": 0.05, "kind": "shallow donor"}]}, "ground_state": {"method": "r²SCAN", "program": "our DFT code", "energy_above_hull_meV_per_atom": 0, "magnetic_order": "none"}, "notes_on_the_results": {"notes": ["VASP then ran HSE06 on two of the defect's structures and on the perfect cell, with the atoms held. Those are the states that were stable in r²SCAN or might become so, and the hybrid hasn't tested any other charge. The valence-band top is the perfect cell's highest level, moved by r²SCAN's step from its k-point to the true top, and the gap of 2.5 eV is HSE06's by our DFT code.", "As the Fermi level rises through the gap, the defect's charge goes from +2 to +1, then 0. (+2/+1) is shallow: no deeper state of its electron was found, and a hydrogen-like model with a calculated band mass of 0.33 free-electron masses binds it by roughly 0.18 eV. (+1/0) is shallow: no deeper state of its electron was found, and a hydrogen-like model with a calculated band mass of 0.33 free-electron masses binds it by roughly 0.046 eV. No negative state was found to be stable in the gap.", "Counting from the valence-band top, the study from r²SCAN's energies, in the same gap, has (+2/+1) shallow, about 0.18 eV from the conduction-band bottom by a hydrogen-like model; (+1/0) shallow, about 0.046 eV from the conduction-band bottom by a hydrogen-like model.", "At a charge of +2, it has 4 Al at 2.32 Å, where C had 4 Al at 1.95 Å.", "In HSE06 some of the charge is in a band at a charge of +1, so that state is left out.", "No run was made at a negative charge, since the search stops where PBEsol shows no level of the defect's own for more electrons, so such a state isn't ruled out.", "These further numbers aren't settled. A state at a charge of +1 isn't counted, since some of the charge is in a band. If it is counted, then by HSE06's own states, at +2 and +1, (+2/+1) lies 0.13 eV below the conduction-band bottom. The energy of so spread an electron depends on the cell. At its one k-point, the perfect crystal's lowest empty level lies 0.66 eV above the conduction-band bottom, and the electron gains up to 0.13 eV by exchange with itself.", "A shallow level's depth isn't the hybrid's own, since the model takes its mass and permittivity from the study in r²SCAN. HSE06 often makes so wide a gap too narrow, by a few tenths of an eV or, in the widest, by over 2 eV, so levels may lie further from one edge or both than is given, and one just inside the true gap may be missed."]}, "run_times": {"this_property": ["Our DFT code, r²SCAN single point (8 atoms, 75 k-points): 3 s on 4 vCPUs (AMD EPYC 9R45).", "Our DFT code, HSE06 single point with band energies (8 atoms, 75 k-points, bands at 2 k-points): 16 s on 16 vCPUs (Intel Xeon).", "Our DFT code, r²SCAN single point with band energies (8 atoms, 147 k-points, bands at 4 k-points): 3 s on 4 vCPUs (AMD EPYC 9R45).", "Our DFT code, r²SCAN DFPT Γ-point phonons, permittivity and Born charges with their ground state (8 atoms, 128 k-points, further k-points of its own for the field's response): 12 s on 16 vCPUs (Intel Xeon).", "pydefect, finite-size charge corrections, 8 runs: 2 to 3 s each on 4 vCPUs, summing to 20 s.", "Its runs, timed or not, include those on the perfect crystal, and the semilocal search for the defect's structures."]}}